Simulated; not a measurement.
{"formula": "BaCoOS", "space_group": "Cmcm", "property": "magnetic ordering temperature, exchange couplings and magnons", "method": {"name": "r²SCAN fit to collinear orders' energies, with a classical Monte Carlo", "program": "The DFT code and UppASD 6.0.2", "known_error": "On insulators in our tests, it came within a quarter of the measured ordering temperature for 8 of 17, and was mostly too high."}, "notes": ["These values belong to the calculated collinear order, which may well not be the real one, and another order would have others.", "The couplings are from the energies of collinear orders, with the relaxed crystal held. 23 runs were made, in cells of up to 32 atoms. The k-meshes have 18 to 60 points.", "The Curie–Weiss temperature is much rougher than an ordering temperature, and can have the wrong sign where couplings compete.", "A coupling's neighbours are the number of such pairs that an atom of its first site has, on average.", "With the same couplings, quantum spins S would have mean-field and Curie–Weiss temperatures (S + 1)/S times as large as these classical ones.", "The remaining notes are on the crystal's structure and ground state.", "r²SCAN can choose the wrong magnetic order, or give one to a crystal that really has none.", "r²SCAN puts the magnetic metals Cr, Fe and Co too low in energy beside many of their compounds, so this crystal's energy above the hull may be too high."], "caution": "Some of these results are doubtful; see the notes after them.", "structure": {"cell": {"a": 3.961, "b": 12.708, "c": 6.089}, "sites": [["Ba", "4c", 0, 0.386, 0.25], ["Co", "4c", 0, 0.0939, 0.25], ["O", "4a", 0, 0, 0], ["S", "4c", 0, 0.6874, 0.25]], "relaxed_in": "r²SCAN", "starting_structure": "a calculated one from the Materials Project"}, "values": {"neel_temperature_K": 183, "mean_field_temperature_K": 483, "curie_weiss_temperature_K": -526, "model_keeps_the_order": null, "magnon_bandwidth_meV": null, "mean_spins_with_what_they_induce_μB": {"Co": 3.0}, "chief_couplings": [{"pair": "Co–Co", "distance_Å": 3.87, "neighbours": 2, "spins": "opposed", "J_meV": -50.3}, {"pair": "Co–Co", "distance_Å": 3.96, "neighbours": 2, "spins": "opposed", "J_meV": -14.0}, {"pair": "Co–Co", "distance_Å": 5.54, "neighbours": 4, "spins": "parallel", "J_meV": -1.1}, {"pair": "Co–Co", "distance_Å": 7.77, "neighbours": 4, "spins": "half opposed", "J_meV": -0.8}]}, "measured": ["The measured magnetic order is antiferromagnetic, at 100 K, by neutron diffraction, on a single crystal (Song et al., arXiv:1911.03076, 2019).", "The measured Néel temperature is 222 K, from specific heat and magnetic susceptibility (Valldor et al., Chemistry – A European Journal, 2015).", "A real order can be non-collinear, or repeat over a longer distance than any of the few arrangements that are calculated."], "ground_state": {"method": "r²SCAN", "program": "dft", "energy_above_hull_meV_per_atom": 15, "magnetic_order": "antiferromagnetic"}, "notes_on_the_results": {"notes": ["They are fitted to E = −Σ J e·e over pairs of unit vectors, so a positive J favours parallel spins. There are 8 couplings, out to 7.8 Å, which take in those of longer bonds. Of the couplings, 4 are too small to tell from none, and taken as none. The fit misses the energies by 1.3 meV per spin, where those energies span 130 meV per spin.", "All of one atom's couplings add up to: Co +124 meV. In such a sum each counts as positive where it favours this order. In the model, parallel spins lie 130 meV per spin above this order, with the structure held.", "Cooled in UppASD, the model ends in a spiral or canted state, 0.20 meV per spin below this order. That gain is 0.3% of the cooled state's energy. In that state the Co–Co pairs at 7.77 Å that are parallel in this order have a mean cosine of −0.17, and the Co–Co pairs at 7.77 Å that are opposed in this order have a mean cosine of −0.34. The gain is under twice what the fit misses its own energies by, so it doesn't show which state is really lower.", "In a classical Monte Carlo (UppASD) the cooled state orders at 183 K, against 483 K in mean field. That state isn't the collinear order that was calculated, but is nearly level with it and has no net moment either, so its temperatures are taken for the crystal's.", "The remaining notes are on the crystal's structure and ground state.", "Without a U, the gap in r²SCAN of a compound with moments on an open d shell can be several times too narrow."]}, "run_times": {"this_property": ["r²SCAN single point, 16 runs (spin-polarised): from 12 s (8 atoms, 60 k-points) to 50 s (16 atoms, 30 k-points) on 4 vCPUs, summing to 6.2 min.", "r²SCAN single point, 7 runs (32 atoms, 18 k-points, spin-polarised): 10 to 14 s each on 16 vCPUs (AMD EPYC), summing to 86 s.", "UppASD, classical Heisenberg Monte Carlo temperature scan with the model's ground state (4 spins and 24 couplings per cell, supercells of some thousands of spins): 49 s on 16 vCPUs (AMD EPYC).", "Together these used 61 vCPU-minutes."]}}